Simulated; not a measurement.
{"formula": "Mg2Pd5ZnSi2", "space_group": "P4/mbm", "property": "electric field gradients and quadrupole couplings", "method": {"name": "r²SCAN", "program": "our DFT code", "known_error": "In our tests on 74 crystals, 83 quadrupole couplings of various elements lay typically 10% from the measured ones, and within 25% four times in five, though small ones can be far off."}, "notes": ["The gradients are for atoms at rest. Vzz is the tensor's principal value of largest size. A coupling is the size of eQVzz/h, for the isotope's tabulated quadrupole moment Q (Stone, IAEA, INDC(NDS)-0833, 2021). A site's number counts its element's sites in the structure's order."], "caution": "Some of these results are doubtful; see the notes after them.", "values": {"sites": {"Mg": {"Vzz_1e21_V_per_m2": -0.92, "asymmetry": 0.61, "isotope": "25Mg", "quadrupole_coupling_size_MHz": 4.45, "highest_NQR_line_MHz": 1.26}, "Pd1": {"Vzz_1e21_V_per_m2": 3.19, "asymmetry": 0.67, "isotope": "105Pd", "quadrupole_coupling_size_MHz": 50.9, "highest_NQR_line_MHz": 14.2}, "Pd2": {"Vzz_1e21_V_per_m2": 5.7, "asymmetry": 0.23, "isotope": "105Pd", "quadrupole_coupling_size_MHz": 90.9, "highest_NQR_line_MHz": 27.0}, "Zn": {"Vzz_1e21_V_per_m2": -1.84, "asymmetry": 0.0, "Vzz_axis": "along c", "isotope": "67Zn", "quadrupole_coupling_size_MHz": 5.42, "highest_NQR_line_MHz": 1.62}, "Si": {"Vzz_1e21_V_per_m2": -1.06, "asymmetry": 0.11}}}, "structure": {"cell": {"a": 9.583, "c": 3.363}, "sites": [["Mg", "4g", 0.1701, 0.6701, 0], ["Pd", "2c", 0, 0.5, 0.5], ["Pd", "8j", 0.0736, 0.2023, 0.5], ["Zn", "2a", 0, 0, 0], ["Si", "4g", 0.3693, 0.8693, 0]], "relaxed_in": "r²SCAN", "starting_structure": "a calculated one from the Alexandria database"}, "ground_state": {"method": "r²SCAN", "program": "our DFT code", "energy_above_hull_meV_per_atom": 70, "magnetic_order": "none"}, "notes_on_the_results": {"notes": ["The gradient at Pd1 and Pd2 is what is left of large parts that cancel. In our repeats of gradients over 0.3 × 10²¹ V/m² that passed our other checks, our DFT code's and VASP's sizes differed by over a quarter at 3 of 36 sites of Pd and 12 of 55 of Pt.", "At Mg, Pd1, Pd2 and Si, a coarser mesh of k-points may change the gradient by up to a quarter, or by 0.04 × 10²¹ V/m² where it is small."]}, "run_times": {"this_property": ["Our DFT code, r²SCAN single point with electric field gradients, 2 runs (20 atoms): 20 s (288 k-points) and 42 s (600 k-points) on 16 vCPUs (Intel Xeon)."]}}